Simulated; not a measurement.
{"material": "amorphous Zn₅₈Si₂₉Al₁₃ oxide", "family": "amorphous oxide semiconductors", "design": {"base": "Zn", "second": "Al", "second_percent": 13, "third": "Si", "third_percent": 29, "fourth": null, "fourth_percent": 0}, "nominal_atomic_percent": {"Al": 5.52, "O": 57.54, "Si": 12.31, "Zn": 24.63}, "method": "One cell of this glass, which learned potentials quenched from the melt and DFT then relaxed. One cell's values scatter about the glass's. Springs kept the hot anions from pairing. So fast a quench leaves more disorder than a real glass has, and the composition may really crystallise or unmix. VASP then calculated the cells in r²SCAN+rVV10 at one k-point, without spin. A cell counts as relaxed if no force is over 0.15 eV/Å. A learned potential proposes how the ions follow a strain or a field, and directions in which it slides are pinned. That can leave one cell's modulus a fifth too high. The moduli are Voigt's averages, an upper bound. Neighbours are counted within 1.32 times the cation's usual distance to its three nearest anions, and their means are over the cations. The mean bond length averages each kind of bond's median. The formation energy is from the elements' crystals and molecules, whose runs had their own cutoff and k-meshes, with no correction. The electrons' responses are plain r²SCAN's. The spectrum is of independent electrons on a finer mesh, with the empty bands raised by HSE06's shift. Tauc's line is fitted where α is 30,000 to 200,000 per cm, and no gap is given where it ends well below the cells' lowest transitions. The index is at 633 nm, from ε∞ in a finite field, with that spectrum's dispersion.", "check_against_measurements": {"summary": "Against measurements on dense films and bulk glasses of oxides and oxynitrides, this method's mean error, and its root-mean-square error in a change, were: density 1% low and 5% (45 cases); Young's modulus 18% low and 21% (29 cases); index 1% high and 3% (34 cases); dielectric constant κ 3% low and 37% (76 cases); Tauc gap 13% low and 23% (31 cases, and 1 with no value). Over amorphous materials of all sorts, they were 1% high and 2% for 50 bond lengths, and 1% high and 13% for 53 coordination numbers. No formation energy or thermal conductivity was compared.", "properties": {"density": {"bar": "met", "least_change_taken_as_resolved": "12%"}, "Young's modulus": {"bar": "missed, with an error in a change of 21% (23% among films), against a bar of 11% and 64% for predicting no change", "least_change_taken_as_resolved": "26%"}, "refractive index": {"bar": "missed, with an error in a change of 4.1% among films, against a bar of 3.5% and 19% for predicting no change", "least_change_taken_as_resolved": "7%"}, "dielectric constant κ": {"bar": "missed, with an error in a change of 37% (45% among films), against a bar of 15% and 90% for predicting no change", "least_change_taken_as_resolved": "57%"}, "mean bond length": {"bar": "missed, with an error in a change of 2.7% among films, against a bar of 2% and 22% for predicting no change", "least_change_taken_as_resolved": "4%"}, "mean coordination number": {"bar": "missed, with an error in a change of 13% (15% among films), against a bar of 10% and 69% for predicting no change", "least_change_taken_as_resolved": "17%"}}}, "atoms_in_the_cell": {"Al": 6, "O": 57, "Si": 12, "Zn": 24}, "density_g_per_cm3": 4.213, "youngs_modulus_gpa": 90.237, "mean_coordination": 4.31, "mean_bond_length_angstrom": 1.879, "formation_energy_ev_per_atom": -2.325, "static_dielectric_constant": 10.505, "refractive_index": 1.763, "bulk_modulus_gpa": 98.904, "shear_modulus_gpa": 33.472, "electronic_dielectric_constant": 3.042, "hse06_gap_between_levels_at_gamma_ev": 4.043, "failures": [], "structure_from_the_learned_potential": {"cubic_cell_side_angstrom": 10.589, "positions_angstrom": {"Al": [[7.427, 1.646, 4.402], [0.19, 5.145, 2.417], [7.841, 1.151, 7.609], [2.568, 4.293, 4.877], [9.007, 7.72, 9.588], [3.194, 8.454, 8.868]], "O": [[6.755, 9.531, 1.224], [4.228, 9.995, 9.37], [2.872, 8.585, 4.192], [5.459, 8.133, 5.971], [1.095, 1.382, 6.41], [1.076, 4.693, 3.893], [9.112, 9.183, 2.985], [7.762, 7.106, 2.133], [3.742, 0.271, 2.958], [2.843, 7.275, 10.128], [9.315, 3.67, 6.271], [10.094, 6.769, 6.052], [3.698, 4.242, 0.638], [9.868, 8.439, 8.235], [3.338, 5.115, 8.11], [7.974, 0.81, 5.934], [7.325, 2.901, 7.806], [9.212, 4.371, 2.63], [9.481, 1.159, 8.263], [6.994, 3.789, 0.642], [3.53, 3.712, 3.235], [7.352, 7.831, 9.062], [0.665, 4.801, 0.682], [0.113, 9.404, 5.955], [10.35, 0.265, 0.044], [0.68, 5.641, 8.707], [5.689, 7.265, 0.523], [9.338, 8.49, 0.546], [1.934, 9.951, 8.794], [6.415, 0.089, 4.097], [9.134, 1.371, 3.832], [5.453, 8.156, 3.078], [6.84, 3.18, 5.231], [1.119, 2.28, 1.859], [3.371, 10.565, 5.875], [3.329, 1.543, 7.883], [9.154, 6.098, 10.139], [5.758, 1.384, 0.707], [6.646, 2.409, 2.904], [2.716, 1.329, 10.476], [1.391, 0.29, 3.78], [1.425, 3.273, 8.787], [3.971, 5.472, 5.143], [2.692, 7.87, 7.278], [4.916, 7.684, 8.558], [8.396, 1.645, 1.087], [1.945, 9.29, 1.773], [5.955, 5.444, 9.316], [10.524, 6.898, 2.347], [1.542, 4.503, 6.4], [8.21, 8.538, 6.123], [5.541, 5.137, 2.646], [3.128, 6.192, 2.345], [6.821, 0.001, 8.416], [7.188, 5.331, 6.62], [9.429, 3.726, 9.521], [3.122, 2.592, 5.319]], "Si": [[3.999, 4.834, 2.11], [2.48, 9.827, 3.215], [1.802, 4.659, 7.999], [7.699, 3.83, 6.481], [6.914, 2.337, 1.313], [10.339, 5.035, 9.913], [2.732, 1.393, 6.358], [6.366, 8.03, 1.783], [6.04, 7.015, 9.527], [3.053, 0.537, 9.13], [9.78, 8.211, 6.572], [9.277, 7.857, 2.056]], "Zn": [[5.371, 4.046, 4.329], [3.991, 6.551, 6.822], [2.161, 7.468, 1.256], [5.969, 10.492, 10.108], [10.482, 0.599, 5.022], [9.635, 1.952, 10.12], [4.885, 9.723, 4.918], [8.089, 9.736, 4.601], [0.031, 10.216, 8.75], [7.477, 5.027, 2.075], [10.442, 5.058, 5.452], [7.04, 7.022, 5.993], [2.033, 3.159, 0.224], [3.854, 5.59, 9.871], [7.394, 4.166, 9.382], [8.863, 10.351, 1.33], [2.554, 1.947, 3.242], [1.372, 0.434, 1.022], [4.082, 7.035, 3.881], [2.033, 9.043, 5.996], [10.573, 2.616, 7.451], [9.869, 2.51, 2.517], [5.55, 0.249, 2.346], [6.137, 9.078, 7.537]]}}, "structure_relaxed_by_dft": {"cubic_cell_side_angstrom": 10.551, "positions_angstrom": {"Al": [[7.386, 1.651, 4.386], [0.224, 5.118, 2.401], [7.81, 1.132, 7.581], [2.584, 4.275, 4.857], [8.975, 7.688, 9.553], [3.156, 8.422, 8.847]], "O": [[6.773, 9.501, 1.23], [4.215, 9.943, 9.374], [2.837, 8.541, 4.179], [5.419, 8.062, 5.942], [1.12, 1.36, 6.405], [1.096, 4.651, 3.867], [9.117, 9.146, 2.999], [7.767, 7.085, 2.156], [3.705, 0.25, 2.915], [2.769, 7.259, 10.108], [9.308, 3.615, 6.236], [10.007, 6.742, 5.948], [3.698, 4.224, 0.619], [9.846, 8.372, 8.192], [3.327, 5.113, 8.078], [7.928, 0.805, 5.906], [7.307, 2.871, 7.791], [9.195, 4.379, 2.624], [9.445, 1.132, 8.228], [6.956, 3.796, 0.632], [3.537, 3.696, 3.212], [7.326, 7.809, 9.016], [0.676, 4.8, 0.664], [0.079, 9.374, 5.915], [10.295, 0.268, 0.053], [0.652, 5.622, 8.647], [5.695, 7.243, 0.529], [9.333, 8.452, 0.541], [1.932, 9.932, 8.755], [6.386, 0.099, 4.068], [9.083, 1.354, 3.802], [5.443, 8.147, 3.078], [6.823, 3.187, 5.23], [1.11, 2.291, 1.844], [3.389, 10.517, 5.853], [3.371, 1.541, 7.864], [9.095, 6.065, 10.114], [5.709, 1.38, 0.722], [6.606, 2.459, 2.915], [2.719, 1.333, 10.454], [1.381, 0.309, 3.784], [1.429, 3.263, 8.756], [3.979, 5.445, 5.121], [2.649, 7.841, 7.257], [4.876, 7.662, 8.539], [8.34, 1.656, 1.093], [1.863, 9.248, 1.772], [5.913, 5.424, 9.267], [0.004, 6.879, 2.314], [1.541, 4.488, 6.361], [8.136, 8.509, 6.124], [5.526, 5.158, 2.627], [3.094, 6.169, 2.326], [6.802, 10.534, 8.39], [7.26, 5.32, 6.685], [9.397, 3.704, 9.471], [3.142, 2.586, 5.304]], "Si": [[3.989, 4.827, 2.087], [2.436, 9.779, 3.198], [1.797, 4.65, 7.958], [7.699, 3.804, 6.478], [6.859, 2.352, 1.318], [10.292, 5.016, 9.868], [2.759, 1.386, 6.343], [6.37, 8.002, 1.791], [6.017, 6.993, 9.488], [3.066, 0.54, 9.11], [9.718, 8.172, 6.53], [9.286, 7.834, 2.055]], "Zn": [[5.369, 4.002, 4.277], [3.975, 6.548, 6.785], [2.026, 7.41, 1.263], [5.964, 10.447, 10.083], [10.431, 0.617, 5.011], [9.561, 1.936, 10.077], [4.87, 9.667, 4.876], [8.061, 9.703, 4.586], [0.032, 10.161, 8.724], [7.464, 5.026, 2.054], [10.404, 5.022, 5.411], [6.994, 6.959, 5.971], [2.033, 3.156, 0.218], [3.815, 5.6, 9.844], [7.362, 4.17, 9.335], [8.837, 10.331, 1.359], [2.552, 1.945, 3.222], [1.364, 0.44, 1.014], [4.062, 7.005, 3.857], [2.006, 9.03, 5.981], [0.002, 2.588, 7.444], [9.831, 2.506, 2.504], [5.507, 0.212, 2.328], [6.127, 9.024, 7.499]]}}, "run_times": ["melt and quench on the learned potential PET-MAD-S 1.6 (with VASP's single points, to correct its pressure), 6 runs (99 to 101 atoms): 1,562 to 3,912 s each on 16 vCPUs (AMD EPYC, Intel Xeon).", "r²SCAN+rVV10 relaxation in VASP, 6 runs (99 to 101 atoms): 711 to 1,678 s each on 16 vCPUs (AMD EPYC, Intel Xeon).", "r²SCAN response to a field in VASP, 4 runs (99 to 101 atoms): 1,383 to 2,511 s each on 16 vCPUs (AMD EPYC).", "r²SCAN+rVV10 force constants in VASP, 4 runs (99 to 101 atoms): 1,181 to 2,147 s each on 16 vCPUs (AMD EPYC).", "r²SCAN+rVV10 elastic constants in VASP, 6 runs (99 to 101 atoms): 1,684 to 2,559 s each on 16 vCPUs (AMD EPYC, Intel Xeon).", "HSE06 levels in VASP, 4 runs (99 to 101 atoms): 265 to 499 s each on 16 vCPUs (AMD EPYC).", "r²SCAN optical spectrum in VASP, 4 runs (99 to 101 atoms): 1,210 to 1,744 s each on 16 vCPUs (AMD EPYC, Intel Xeon)."]}